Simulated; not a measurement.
{"formula": "Tl2OsO2F4", "space_group": "C2/m", "property": "relaxed structure and formation energy", "method": {"name": "r²SCAN", "program": "our DFT code", "known_error": "On oxides and halides in our tests, it missed measured formation enthalpies by 0.07 eV per atom and volumes by 1% on average. Its competing phases and elements may have used any of our builds. Put on one zero, their energies agreed within 0.13 meV per atom in nine of ten, but about one magnetic run in fifty ended in another state."}, "notes": ["The values with spin–orbit coupling rest on a further run, with no atom moved. All the others leave it out. In our tests on six compounds, our DFT code and VASP differed by 0.01 eV per atom on average in the coupling's effect on the formation energy.", "The hull is built from a list of measured and predicted phases of these elements, in the same method. Most of those were relaxed by a learned potential and then loosely by DFT, which in a few left the potential's cell as it was.", "In our tests the cohesive energies of 22 transition metals missed by 0.4 eV per atom on average, and a compound carries its elements' errors in proportion.", "Without spin–orbit coupling, which lowers free atoms of Tl, Pb, Bi and Po, the cohesive energy is too high.", "The formation energy is relative to hcp Tl, hcp Os, O₂ molecules and F₂ molecules.", "Our list of phases has no other structure of this formula, so none was compared.", "The gap in r²SCAN is typically 20 to 30% too narrow, by our tests."], "structure": {"cell": {"a": 10.118, "b": 6.089, "c": 4.769, "beta": 91.31}, "sites": [["Tl", "4i", 0.3358, 0, 0.6959], ["Os", "2a", 0, 0, 0], ["O", "4i", 0.1348, 0, 0.2327], ["F", "8j", 0.0841, 0.2411, 0.789]], "relaxed_in": "r²SCAN", "before_relaxation": {"source": "a calculated one from the Alexandria database", "space_group": "C2/m", "cell": {"a": 10.183, "b": 6.265, "c": 5.03, "beta": 93.56}, "sites": [["Tl", "4i", 0.3345, 0, 0.698], ["Os", "2a", 0, 0, 0], ["O", "4i", 0.1215, 0, 0.2643], ["F", "8j", 0.0984, 0.2347, 0.8238]]}}, "values": {"formation_energy_eV_per_atom": -1.716, "energy_above_hull_meV_per_atom": 18, "cohesive_energy_eV_per_atom": 4.1, "band_gap_eV": 1.33, "gap_is_direct": false, "least_direct_gap_eV": 1.48, "density_g_per_cm3": 7.99, "volume_Å3_per_atom": 16.32, "magnetic_order": "none", "formation_energy_with_spin_orbit_eV_per_atom": -1.678, "band_gap_with_spin_orbit_eV": 1.32, "least_direct_gap_with_spin_orbit_eV": 1.44, "dimensions_of_bonding": 3, "is_polar": false, "nearest_neighbours_Å": {"Os–O": 1.74, "Os–F": 1.98, "Tl–F": 2.93}, "neighbours": {"Tl": "8 F at 2.93 to 3.01 Å and 1 O at 2.97 Å [2 more O at 3.08 Å]", "Os": "2 O at 1.74 Å (180° apart) and 4 F at 1.98 Å [OsO₂F₄ octahedron, uneven bonds, angles 84 to 96°]", "O": "1 Os at 1.74 Å and 1 Tl at 2.97 Å (Os–O–Tl 172°)", "F": "1 Os at 1.98 Å and 4 Tl at 2.93 to 3.01 Å"}, "shortest_distances_of_other_pairs_Å": {"Tl–Os": 3.72, "Tl–Tl": 3.85}, "lowest_mixture_of_other_formulas": [{"formula": "TlOs2O6", "space_group": "R-3m", "share_of_atoms": 0.333, "formation_energy_eV_per_atom": -1.128, "structure_is_by_analogy": true}, {"formula": "Tl3F5", "space_group": "Pnma", "share_of_atoms": 0.296, "formation_energy_eV_per_atom": -2.007, "structure_is_from": "Alexandria"}, {"formula": "TlOsF6", "space_group": "R-3", "share_of_atoms": 0.296, "formation_energy_eV_per_atom": -2.106, "structure_is_from": "our own calculations"}, {"formula": "TlF", "space_group": "Pbcm", "share_of_atoms": 0.074, "formation_energy_eV_per_atom": -1.882, "structure_is_from": "the Materials Project"}], "energy_above_that_mixture_meV_per_atom": 18}, "notes_on_the_results": {"notes": ["DFT reaches this structure both by itself and after a learned potential has taken the relaxation's first steps. No distortion of lower symmetry was looked for, except any that an order of spins or orbitals brings, so the crystal may be unstable against one.", "Through its 1 O and 8 F, Tl shares faces with 2 Tl, edges with 6 Tl and 3 Os, and corners with 4 Tl and 3 Os. Through its 2 O and 4 F, Os shares edges with 6 Tl, and corners with 6 Tl.", "No moments survive from a start with parallel spins.", "The band gap is indirect, from a point near k = (1, 0.27, −0.5) to Γ. The least direct gap lies at the zone-boundary point k = (1, 0, −0.5). Here k is in the reciprocal axes of the conventional cell."]}, "run_times": {"relaxation_and_ground_state": ["The learned potential PET-MAD, first guess at the structure, which DFT may not use (9 atoms): 19 s on 4 vCPUs (AMD EPYC).", "Our DFT code, r²SCAN single point, 3 runs (9 atoms): from 7 s (48 k-points) to 13 s (72 k-points, spin-polarised) on 4 vCPUs (Intel Xeon), summing to 31 s.", "Our DFT code, r²SCAN relaxation, 3 runs (9 atoms): from 7 s (48 k-points, 5 steps) to 22 s (72 k-points, 9 steps) on 4 vCPUs, summing to 41 s.", "Our DFT code, r²SCAN relaxation (9 atoms, 256 k-points, 2 steps): 8 s on 16 vCPUs (Intel Xeon).", "Our DFT code, r²SCAN single point with band energies, 2 runs (9 atoms, 72 k-points): 11 s (bands at 19 k-points) and 16 s (bands at 122 k-points) on 4 vCPUs (Intel Xeon).", "Our DFT code, r²SCAN+SOC single point with band energies (9 atoms, 48 k-points, bands at 13 k-points): 7 s on 16 vCPUs (Intel Xeon).", "Together these used 12 vCPU-minutes."]}}